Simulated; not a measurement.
{"formula": "Ta3CoAl2C", "space_group": "Fd-3m", "property": "orbital make-up of the electronic states", "method": {"name": "r²SCAN, with Löwdin's projections of the states", "program": "our DFT code", "known_error": "In our tests on 61 crystals, our DFT code and VASP agreed within 0.05 eV on a centre and 1 point on a share nine times in ten, but another choice of orbitals often changes a share by 10 to 60% of itself, and typically moves a centre by 0.1 eV, or by 0.3 for an early metal's d and 0.7 for a metal's p."}, "notes": ["Our DFT code projects the states on free atoms' orbitals, made orthogonal by Löwdin's method, and our own script averages over energy, so counts and shares are approximate.", "A shell's centre is the mean energy of the middle 80% of its filled states, over all its element's atoms, and its marks are the means around their 10% and 90% points. Its count includes its share of the bonds, so a formally empty shell has one too.", "Energies are from the Fermi level, and states are counted down to −12 eV, or −17 for Ta 5d, Al 3p and C 2p. A shell may have gaps between its marks, so its centre is a mean and needn't be a level. Weight in a distant band can pull a mark far out, and the centre too.", "Densities of states are of both spins, and are converged to about 5%, except beside narrow peaks and in dips. Those at the Fermi level are averaged over about 0.1 eV, so beside a steep edge they take in its tail.", "The rest of the states lies in shells that aren't named, such as most elements' outer s, or in no orbital, as between the atoms. Most metals' empty p shells aren't projected on, so their neighbours' counts and shares take in part of that weight.", "These states are calculated without spin–orbit coupling, which would split Ta 5d."], "structure": {"origin_choice": 2, "cell": {"a": 11.536}, "sites": [["Ta", "48f", 0.4359, 0.125, 0.125], ["Co", "16c", 0, 0, 0], ["Al", "32e", 0.2065, 0.2065, 0.2065], ["C", "16d", 0.5, 0.5, 0.5]], "relaxed_in": "r²SCAN", "starting_structure": "a calculated one from the Materials Project"}, "values": {"filled_shells": {"Ta 5d": {"electrons_per_atom": 4.0, "centre_eV": -3.07, "lower_mark_eV": -7.0, "upper_mark_eV": -0.9}, "Co 3d": {"electrons_per_atom": 8.0, "centre_eV": -1.87, "lower_mark_eV": -3.3, "upper_mark_eV": -0.7}, "Al 3p": {"electrons_per_atom": 2.5, "centre_eV": -3.6, "lower_mark_eV": -7.5, "upper_mark_eV": -1.1}, "C 2p": {"electrons_per_atom": 3.3, "centre_eV": -4.91, "lower_mark_eV": -6.9, "upper_mark_eV": -2.9}}, "states_at_the_fermi_level_per_eV_per_atom": 0.38, "mean_states_per_eV_per_atom_in_ranges_from_the_fermi_level": {"−1.5 to 0 eV": 0.61, "−0.3 to 0 eV": 0.38, "0 to 0.3 eV": 0.44, "0 to 1.5 eV": 0.5}, "shares_at_the_fermi_level_percent": {"Ta 5d": 53, "Co 3d": 33, "Al 3p": 5, "C 2p": 4, "the rest": 5}, "states_at_the_fermi_level_per_eV_per_atom_of_its_element": {"Ta 5d": 0.47, "Co 3d": 0.87, "Al 3p": 0.073, "C 2p": 0.099}}, "ground_state": {"method": "r²SCAN", "program": "our DFT code", "energy_above_hull_meV_per_atom": 0, "magnetic_order": "none"}, "notes_on_the_results": {"notes": ["Within 1.5 eV of the Fermi level the density of states, per eV and atom and averaged over about 0.1 eV, is highest (1.21) at the lower end of that range. Within 1.5 eV of the Fermi level it is lowest (0.31) at −0.30 eV."]}, "run_times": {"this_property": ["Our DFT code, r²SCAN single point with density of states (28 atoms, 6×6×6 k-mesh, 10×10×10 k-mesh for the density of states): 28 s on 16 vCPUs (AMD EPYC)."]}}